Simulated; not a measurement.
{"formula": "Mg14NiFeO16", "space_group": "Pmmm", "property": "orbital make-up of the electronic states", "method": {"name": "r²SCAN+U (U = 2.4 eV on Ni and 2.5 eV on Fe), with Löwdin's projections of the states", "program": "our DFT code", "known_error": "In our tests on eleven compounds of Cr to Ni, VASP's U, which acts on other orbitals than our DFT code's, gave the d states 1 to 9 points more of the valence edge, in one made the lowest empty state another band's, and moved the d states' centre up by up to 0.4 eV and the anion's p down by up to 0.6 in the five where those were compared, while another choice of orbitals often changes a share by 10 to 60% of itself."}, "notes": ["Our DFT code projects the states on free atoms' orbitals, made orthogonal by Löwdin's method, and our own script averages over energy, so counts and shares are approximate.", "A shell's centre is the mean energy of the middle 80% of its filled states, over all its element's atoms, and its marks are the means around their 10% and 90% points. Its count includes its share of the bonds, so a formally empty shell has one too.", "What a shell has below the lowest energy that is counted, as in the 2s bands of N, O and F, is left out, so its count can be short.", "Energies are from the valence-band top, and states are counted down to −12 eV. A shell may have gaps between its marks, so its centre is a mean and needn't be a level. Weight in a distant band can pull a mark far out, and the centre too.", "The U lowers the filled states of the shell that it acts on and raises the empty ones, so these figures depend on its size.", "The shares of the highest filled and the lowest empty state are means over any states that are degenerate with them. Those within 0.3 eV can differ, since a flatter band nearby can outweigh that state.", "The rest of the states lies in shells that aren't named, such as most elements' outer s, or in no orbital, as between the atoms. Most metals' empty p shells aren't projected on, so their neighbours' counts and shares take in part of that weight.", "The remaining notes are on the crystal's structure and ground state.", "In our tests on oxides, the gap in r²SCAN with a U missed measured ones by 0.5 eV on average, and was about as often too wide as too narrow.", "r²SCAN+U can choose the wrong magnetic order, or give one to a crystal that really has none."], "caution": "The crystal's structure or ground state is in some doubt; see the notes after the results.", "structure": {"cell": {"a": 4.197, "b": 8.441, "c": 8.437}, "sites": [["Mg", "1a", 0, 0, 0], ["Mg", "1e", 0, 0.5, 0], ["Mg", "2o", 0.5, 0.2494, 0], ["Mg", "2p", 0.5, 0.2463, 0.5], ["Mg", "2s", 0.5, 0, 0.2509], ["Mg", "2t", 0.5, 0.5, 0.2477], ["Mg", "4u", 0, 0.2495, 0.2508], ["Ni", "1c", 0, 0, 0.5], ["Fe", "1g", 0, 0.5, 0.5], ["O", "1b", 0.5, 0, 0], ["O", "1d", 0.5, 0, 0.5], ["O", "1f", 0.5, 0.5, 0], ["O", "1h", 0.5, 0.5, 0.5], ["O", "2m", 0, 0.2491, 0], ["O", "2n", 0, 0.2452, 0.5], ["O", "2q", 0, 0, 0.2484], ["O", "2r", 0, 0.5, 0.2443], ["O", "4v", 0.5, 0.2502, 0.251]], "relaxed_in": "r²SCAN+U (U = 2.4 eV on Ni and 2.5 eV on Fe)", "starting_structure": "a calculated one from the Materials Project"}, "values": {"filled_shells": {"Ni 3d": {"electrons_per_atom": 8.2, "centre_eV": -3.77, "lower_mark_eV": -6.3, "upper_mark_eV": -2.0}, "Fe 3d": {"electrons_per_atom": 6.2, "centre_eV": -3.37, "lower_mark_eV": -6.2, "upper_mark_eV": -0.3}, "O 2p": {"electrons_per_atom": 5.5, "centre_eV": -3.85, "lower_mark_eV": -5.9, "upper_mark_eV": -2.4}}, "shares_within_0.3_eV_of_the_valence_band_top_percent": {"Fe 3d": 86, "O 2p": 13, "the rest": 1}, "shares_within_0.3_eV_of_the_conduction_band_bottom_percent": {"Ni 3d": 81, "O 2p": 13, "Fe 3d": 1, "the rest": 5}, "shares_of_the_highest_filled_state_percent": {"Fe 3d": 85, "O 2p": 13, "the rest": 1}, "shares_of_the_lowest_empty_state_percent": {"Ni 3d": 80, "O 2p": 12, "Fe 3d": 2, "the rest": 7}}, "ground_state": {"method": "r²SCAN+U", "program": "our DFT code", "energy_above_hull_meV_per_atom": 9, "magnetic_order": "antiferromagnetic"}, "notes_on_the_results": {"notes": ["The remaining notes are on the crystal's structure and ground state.", "The lowest calculated mixture of competing phases rests on the fitted energy of Ni, with which that metal's compounds are usually off by 0.1 eV for each of its atoms, and seldom by over 0.3. Alloys and other metal-rich compounds of Ni are left out in r²SCAN+U, and one of them might lower the mixture.", "The electrons with a U may settle in several states, and this is the lowest that a search found in this cell."]}, "run_times": {"this_property": ["Our DFT code, r²SCAN+U single point with density of states (64 atoms, 48 k-points, 448-point k-mesh for the density of states, spin-polarised): 4.4 min on 16 vCPUs (AMD EPYC)."]}}